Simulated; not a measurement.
{"material": "amorphous As₂₇Si₁₀Ge₉Se₅₄", "nominal_atomic_percent": {"As": 27.0, "Ge": 9.0, "Se": 54.0, "Si": 10.0}, "how_its_cells_were_made": "A learned potential (a NEP) cooled 6 melts of about 100 atoms (starting temperature 1200 K) at 0.7 K/ps, under 0.3 GPa, and another, PET-MAD, annealed them. VASP, in r²SCAN+rVV10 without spin, then relaxed each glass's atoms and volume at 0 K. The melts were cooled under a load, which was chosen to bring six trial glasses near their measured densities. So fast a quench leaves more disorder than a real glass has, and the composition may really crystallise or unmix.", "cell": "Number 2 of 6. One cell's values scatter about the glass's.", "atoms_in_the_cell": {"As": 28, "Ge": 9, "Se": 55, "Si": 10}, "structure": {"method": "A learned potential's quench, last relaxed in r²SCAN+rVV10 by our DFT code.", "cubic_cell_side_angstrom": 14.478, "positions_angstrom": {"As": [[12.76, 2.57, 10.9], [13.16, 1.13, 12.95], [10.84, 11.75, 7.13], [0.9, 5.6, 13.77], [11.49, 4.8, 3.07], [3.46, 9.78, 4.45], [13.96, 0.06, 3.12], [9.67, 3.73, 9.17], [12.94, 10.31, 11.1], [6.13, 8.79, 1.76], [2.46, 4.86, 1.16], [14.11, 7.2, 2.92], [3.58, 4.83, 11.0], [13.8, 4.0, 7.35], [11.84, 7.06, 2.03], [1.15, 1.3, 1.65], [0.48, 3.65, 2.15], [1.74, 3.75, 12.36], [10.33, 2.63, 11.28], [5.14, 4.33, 12.89], [7.21, 13.24, 8.24], [3.35, 3.08, 14.17], [7.52, 4.09, 10.39], [4.08, 11.47, 2.68], [8.49, 14.44, 13.29], [8.04, 11.03, 9.03], [5.36, 8.41, 7.49], [5.72, 9.7, 5.52]], "Ge": [[4.97, 6.38, 4.07], [9.06, 13.45, 6.65], [7.59, 3.95, 3.65], [12.42, 9.8, 4.46], [11.35, 5.84, 11.54], [5.31, 0.12, 12.65], [2.57, 14.06, 4.61], [13.49, 6.81, 5.32], [6.54, 2.01, 9.54]], "Se": [[2.79, 1.62, 3.4], [5.52, 2.24, 7.4], [10.64, 8.61, 3.43], [9.49, 1.33, 6.41], [11.24, 1.73, 14.31], [14.0, 2.33, 5.54], [4.55, 1.29, 10.72], [5.68, 10.46, 8.63], [6.44, 11.08, 2.22], [9.19, 5.09, 2.33], [3.1, 7.63, 3.35], [0.41, 11.75, 13.36], [8.09, 7.71, 11.36], [8.32, 13.02, 4.42], [6.81, 7.94, 4.12], [4.26, 5.39, 6.1], [8.27, 8.36, 0.76], [13.1, 0.23, 8.1], [8.28, 0.41, 9.68], [11.47, 7.75, 12.96], [2.46, 8.84, 14.13], [10.02, 4.43, 12.81], [1.18, 0.1, 10.85], [13.49, 4.84, 11.24], [0.18, 8.6, 11.18], [8.95, 10.24, 6.9], [0.98, 12.69, 3.55], [3.6, 7.26, 10.87], [6.48, 5.63, 8.9], [14.28, 9.56, 2.96], [2.26, 14.25, 6.96], [10.47, 5.99, 9.31], [11.26, 9.26, 9.66], [5.59, 4.67, 2.56], [13.92, 11.51, 9.27], [12.04, 13.87, 11.59], [5.32, 6.39, 14.09], [0.72, 5.77, 6.59], [10.83, 1.3, 3.19], [3.33, 13.87, 13.78], [8.02, 4.81, 5.82], [1.21, 2.96, 8.55], [4.6, 12.86, 4.6], [13.11, 8.82, 6.49], [13.61, 4.2, 0.19], [2.97, 11.18, 11.01], [11.69, 11.99, 4.88], [9.14, 13.22, 0.83], [7.06, 1.67, 3.45], [6.86, 12.83, 12.41], [6.69, 1.42, 14.07], [11.55, 5.41, 5.42], [12.81, 13.18, 1.46], [5.56, 9.89, 13.06], [9.35, 10.67, 12.73]], "Si": [[7.7, 9.1, 13.14], [10.05, 8.85, 11.55], [1.54, 9.99, 12.37], [10.96, 0.02, 1.31], [4.23, 7.98, 12.93], [8.92, 0.71, 4.31], [2.01, 12.89, 12.18], [6.12, 4.41, 7.01], [0.53, 1.22, 7.25], [13.71, 13.63, 10.03]]}}, "density": {"method": "The volume that VASP's r²SCAN+rVV10 gave after the learned potential's quench.", "known_error": "It was about 4% under the measured density in 32 chalcogenide glasses and films.", "g_per_cm3": 4.04}, "thermal_conductivity": {"method": "Calculated by the harmonic theory of Allen and Feldman, in r²SCAN+rVV10 without spin, by our plane-wave PAW DFT code. That relaxed the cell's atoms again at its volume, to 0.003 eV/Å, and found its force constants by perturbation theory, at 300 eV and Γ. They were interpolated to 4×4×4 wavevectors, with the long-ranged forces of the Born charges. A mode's diffusivity sums its couplings to the others by the heat flux, and we gave that sum's delta function a Gaussian's standard deviation of 0.45 meV, which is four spacings of the lower half of the modes. The modes have Bose–Einstein statistics, and the structure is frozen at every temperature. Anharmonicity, the long free paths of sound waves, any electrons' heat and a film's interfaces are left out.", "known_error": "It usually reads low, and it failed its check on changes. For about 35 chalcogenide glasses and films at room temperature, it gave a median of about 0.75 of the measured value, and 0.6 to 1.15 for eight in ten. Most bulk selenides read about 0.7, as did Ge₂Sb₂Te₅, the best-measured film, while one laboratory's films and two Te-rich glasses mostly read high. It followed the changes among bulk Ge–Ga–Se glasses, but among like tellurides it did worse than assuming none. Other temperatures are unchecked, and many such glasses soften or crystallise below 600 K.", "cautions": ["Some of these results are doubtful; see the notes after them."], "at_300_k_w_per_m_k": 0.14, "along_x_y_and_z_at_300_k_w_per_m_k": [0.15, 0.164, 0.105], "by_temperature_w_per_m_k": {"100 K": 0.125, "150 K": 0.133, "200 K": 0.137, "250 K": 0.138, "300 K": 0.14, "400 K": 0.141, "500 K": 0.141, "600 K": 0.142}, "notes_on_the_results": {"cautions": ["In this cell, some interpolated modes away from Γ are imaginary, and are left out."]}}, "dielectric_response": {"method": "Perturbation theory in r²SCAN+rVV10 by our DFT code, on one shifted k-point, with the ions' part from the harmonic modes at Γ. One soft mode can dominate that part in a cell.", "known_error": "These weren't checked against measurements, and defect levels in a quenched cell's gap can inflate them. In 99 chalcogenide cells the electronic constant was a median 6% above that of a method in VASP, and the static one 9%.", "electronic_dielectric_constant": 6.63, "static_dielectric_constant": 9.19, "mean_born_charges_e": {"As": 0.72, "Ge": 2.29, "Se": -1.19, "Si": 2.46}}, "run_times": ["r²SCAN+rVV10 relaxation, perturbation theory with a field and Allen–Feldman sums in our DFT code (102 atoms): 1,150 s on 16 vCPUs (AMD EPYC)."]}